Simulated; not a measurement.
{"property": "how strain changes a hop's barrier", "host": "rutile GeO2", "formula": "GeO2", "defect": "an interstitial Pd", "symbol": "Pd_i", "method": "Plane-wave PAW DFT in our DFT code, in a supercell of 144 sites with one k-point away from Γ, Gaussian smearing of 0.01 eV and no symmetry, at 0 K and without vibrations, dispersion or spin–orbit coupling. The starts are the lowest form and the highest saddle of the lowest path for long-range travel that a search with elastic bands had found in r²SCAN, without strain and with an older build. r²SCAN relaxed the atoms to 0.005 eV/Å without strain, and to 0.01 at each strain of the series. The saddle, to twice those forces, came from a minimum-mode search that tested its curvature and order once but not its ends, and was mostly followed by relaxations across that mode and our own Newton steps along it. HSE06 and PBEsol each moved the atoms again, without strain. Each method has its own lattice and elastic constants, and its cutoff's middle is 570 eV in r²SCAN, 510 eV in HSE06 and 510 eV in PBEsol. Each relaxed cell was searched for lower electronic states. A strained one starts from the unstrained structure and magnetic order, so another form may come lower under strain. Dipoles come from the stress less the perfect supercell's, averaged over the defect's own symmetry. Charged formation energies have Kumagai and Oba's correction, with r²SCAN's static permittivity and its slope in the strain. Their dipoles take the band edge's own slope, in place of the program's estimated offset. A barrier is a plain difference of energies.", "known_error": "This kind missed its check against measurements. The main methods missed five measured migration volumes, all small, by 93% of their mean size on average. Only one was in a host with a gap, germanium, where r²SCAN has the right sign but over twice the size. No saddle's anisotropy was checked. A migration volume can depend on the supercell's size, mostly in oxides and Ge. In r²SCAN a larger supercell changed 13 of 77 migration volumes by over 10% and 0.5 Å³, with a median of 19% among those. Ten of them were among the 32 in oxides, and two among the five in Ge.", "definitions": "Strain and stress are positive in tension. The conventional cell's a lies along x and its b in the plane of x and y, and tensors are listed as xx, yy, zz, yz, xz and xy. The elastic dipole is minus the formation energy's slope in the strain, with the atoms' chemical potentials fixed. The relaxation volume is that energy's slope in the pressure, where 1 Å³ is 6.24 meV/GPa. It's the crystal's change of volume at a fixed number of sites. An atom's listed neighbours are only its nearest, and may leave out bonds that are over about a tenth longer. A charged defect's values depend on where its electrons go, and have the Fermi level tied to the valence band's top unless they name the conduction band. Where a strain splits either edge, dipoles and slopes take its mean. The barrier is the saddle's energy over the lowest form's, which needn't lie beside it, and leaves out the defect's formation. The migration dipole is the saddle's less the mean over the lowest form's orientations, and a positive migration volume means that pressure raises the barrier. Under biaxial strain the crystal is a film on the named plane with a free face, and under uniaxial stress a bar along the named direction with free sides, both by linear elasticity. Slopes are for the printed orientation under each equivalent plane or direction. The series takes at each sign the one that lowers the energy most, as if the defect could turn, and does so for the form and the saddle separately, so it gives the easiest copy of this hop, which needn't be enough for long-range travel. The barrier's slopes hold only while a strain splits the lowest form's orientations by less than kT.", "notes": ["This charge needn't be the stable one at a given Fermi level.", "Without strain, one such path runs only along one line, or any equivalent one, and the search found none as low that spreads further."], "host_crystal": {"space_group": "P4_2/mnm", "a_b_c_Å": {"r²SCAN": [4.412, 4.412, 2.87], "HSE06": [4.408, 4.408, 2.861], "PBEsol": [4.428, 4.428, 2.884]}, "volume_per_atom_Å3": {"r²SCAN": 9.31, "HSE06": 9.27, "PBEsol": 9.42}, "bulk_modulus_GPa": {"r²SCAN": 241, "HSE06": 244, "PBEsol": 220}, "elastic_constants_in_r²SCAN_GPa": {"C11": 324, "C12": 181, "C13": 177, "C33": 581, "C44": 157, "C66": 259}, "band_gap_eV": {"r²SCAN": 2.5, "HSE06": 3.85, "PBEsol": 1.58}, "gap_under_pressure_meV_per_GPa": {"r²SCAN": 51.4, "HSE06": 52.8, "PBEsol": 51.4}}, "lowest_form": {"charge": 2, "net_spin_μB": 0, "structure_in_r²SCAN": {"point_group_within_0.1_Å": "-1", "in_words": "One Pd lies between the sites, with 2 O at 1.91 Å, 2 O at 2.13 Å and 2 Ge at 2.50 to 2.51 Å. The host's other largest moves are Ge by 0.32 Å, Ge by 0.32 Å, O by 0.32 Å and O by 0.31 Å.", "nearest_atoms_Å": ["Pd 0.00 0.00 0.00", "O 0.96 1.65 0.00", "O -0.96 -1.65 0.00", "O -1.37 0.90 -1.37", "O 1.36 -0.90 1.37", "Ge 2.50 -0.11 -0.04", "Ge -2.50 0.11 0.04"]}, "Bader_charges_and_volumes_in_r²SCAN": "Pd +0.85 e and 11.6 Å³; the perfect host's Ge +2.61 e and 5.9 Å³; the perfect host's O -1.31 e and 11.0 Å³", "elastic_dipole_eV": {"r²SCAN": [32.0, 39.3, 18.2, 1.8, -4.1, -7.5], "HSE06": [33.1, 40.0, 17.2, 2.0, -4.3, -7.6], "PBEsol": [28.5, 35.4, 17.7, 1.9, -4.8, -6.6]}, "relaxation_volume_Å3": {"r²SCAN": 21.9, "HSE06": 22.2, "PBEsol": 21.7}, "relaxation_volume_with_the_Fermi_level_at_the_conduction_band_Å3": {"r²SCAN": 38.4, "HSE06": 39.1, "PBEsol": 38.2}}, "saddle": {"charge": 2, "net_spin_μB": 0, "structure_in_r²SCAN": {"point_group_within_0.1_Å": "-4", "in_words": "One Pd lies between the sites, with 4 O at 2.00 Å and 4 Ge at 2.61 Å. The host's other largest moves are Ge by 0.30 Å, Ge by 0.30 Å, Ge by 0.30 Å and Ge by 0.30 Å.", "nearest_atoms_Å": ["Pd 0.00 0.00 0.00", "O -1.01 1.60 0.65", "O 1.01 -1.60 0.65", "O -1.60 -1.01 -0.65", "O 1.60 1.01 -0.65", "Ge 2.50 0.07 0.76", "Ge 0.07 -2.50 -0.76", "Ge -2.50 -0.07 0.76", "Ge -0.07 2.50 -0.76"]}, "Bader_charges_and_volumes_in_r²SCAN": "Pd +0.81 e and 11.8 Å³", "elastic_dipole_eV": {"r²SCAN": [36.8, 36.8, 15.2, 0.0, 0.0, 0.0], "HSE06": [38.3, 38.3, 14.5, 0.0, 0.0, 0.0], "PBEsol": [32.3, 32.3, 14.8, 0.0, 0.0, 0.0]}, "relaxation_volume_Å3": {"r²SCAN": 22.2, "HSE06": 22.9, "PBEsol": 21.6}, "relaxation_volume_with_the_Fermi_level_at_the_conduction_band_Å3": {"r²SCAN": 38.7, "HSE06": 39.8, "PBEsol": 38.1}}, "hop": {"largest_moves_between_its_ends": "Pd by (0.0, 0.0, 1.4) Å", "barrier_eV": {"r²SCAN": 0.91, "HSE06": 0.91, "PBEsol": 0.87}, "migration_dipole_eV": {"r²SCAN": [1.1, 1.1, -3.0, 0.0, 0.0, 0.0], "HSE06": [1.8, 1.8, -2.8, 0.0, 0.0, 0.0], "PBEsol": [0.4, 0.4, -2.9, 0.0, 0.0, 0.0]}, "migration_volume_Å3": {"r²SCAN": 0.3, "HSE06": 0.7, "PBEsol": -0.1}, "slopes_of_the_barrier": {"meV_per_%_of_biaxial_strain": {"(0 0 1)": {"r²SCAN": -41, "HSE06": -52, "PBEsol": -26}}, "meV_per_%_of_strain_under_uniaxial_stress": {"[1 0 0], [0 1 0]": {"r²SCAN": -11, "HSE06": -14, "PBEsol": -6}}}, "classical_rates_with_an_assumed_prefactor_of_1e13_per_s": {"at_400_°C": {"log10_of_hops_per_s": {"r²SCAN": 6.2, "HSE06": 6.2, "PBEsol": 6.5}, "factor_at_1_GPa_of_pressure": {"r²SCAN": 0.97, "HSE06": 0.93, "PBEsol": 1.0}, "range_of_the_methods_in_decades": 0.3}}}, "agreement_of_the_methods": "Each of the defect's volumes and slopes has 3 methods. Of the 7 that aren't close to zero, they differ on the sign of 1 (the migration volume), and their range is a median 6% of the largest size. A repeat with r²SCAN in VASP gave no value of the migration volume. Its relaxation didn't finish.", "series_in_r²SCAN": {"hydrostatic_pressure": {"volume_change_%": [-1.5, 0.0, 1.5], "pressure_GPa": [3.79, 0.0, -3.44], "lowest_form": {"mean_distance_from_Pd_to_its_4_nearest_O_Å": [2.014, 2.02, 2.025]}, "saddle": {"mean_distance_from_Pd_to_its_4_nearest_O_Å": [1.998, 2.002, 2.006]}, "barrier_eV": [0.912, 0.91, 0.898]}, "biaxial_strain_on_(0 0 1)": {"strain_%": [-2.0, -1.0, 0.0, 1.0, 2.0], "stress_GPa": [-8.91, -4.21, 0.0, 3.72, 6.98], "volume_change_per_unit_strain": 1.39, "lowest_form": {"mean_distance_from_Pd_to_its_4_nearest_O_Å": [2.006, 2.013, 2.02, 2.026, 2.035]}, "saddle": {"mean_distance_from_Pd_to_its_4_nearest_O_Å": [1.995, 1.998, 2.002, 2.006, 2.011]}, "barrier_eV": [0.94, 0.938, 0.91, 0.859, 0.796]}, "uniaxial_stress_along_[1 0 0]_unless_another_is_named": {"strain_%": [-1.0, 0.0, 1.0], "stress_GPa": [-2.09, 0.0, 2.06], "volume_change_per_unit_strain": 0.37, "lowest_form": {"direction": ["[1 0 0]", null, "[0 1 0]"], "mean_distance_from_Pd_to_its_4_nearest_O_Å": [2.015, 2.02, 2.018]}, "saddle": {"mean_distance_from_Pd_to_its_4_nearest_O_Å": [2.001, 2.002, 2.003]}, "barrier_eV": [0.972, 0.91, 0.951]}}, "run_times": ["r²SCAN relaxation and search for lower states of the perfect supercell, in our DFT code (144 atoms): 155 s on 8 vCPUs (Intel Xeon).", "r²SCAN relaxation and search for lower states, in our DFT code (145 atoms): 510 s on 8 vCPUs (AMD EPYC 9755).", "r²SCAN relaxations and searches for lower states under strain of the perfect supercell, in our DFT code, 4 runs (144 atoms): 183 to 333 s each on 8 vCPUs (AMD EPYC).", "r²SCAN relaxations and searches for lower states under strain, in our DFT code (145 atoms): 3,064 s on 8 vCPUs (AMD EPYC 9755).", "r²SCAN saddle search and search for lower states, in our DFT code (145 atoms): 1,266 s on 8 vCPUs (AMD EPYC 9755).", "r²SCAN saddle searches and searches for lower states under strain, in our DFT code (145 atoms): 2,876 s on 8 vCPUs (AMD EPYC 9755).", "HSE06 relaxation and search for lower states of the perfect supercell, in our DFT code (144 atoms): 21 s on one H200.", "HSE06 relaxation and search for lower states, in our DFT code (145 atoms): 35 s on one H100.", "HSE06 saddle search and search for lower states, in our DFT code (145 atoms): 33 s on one H100.", "PBEsol relaxation and search for lower states of the perfect supercell, in our DFT code (144 atoms): 51 s on 8 vCPUs (AMD EPYC).", "PBEsol relaxation and search for lower states, in our DFT code (145 atoms): 167 s on 8 vCPUs (AMD EPYC 9755).", "PBEsol saddle search and search for lower states, in our DFT code (145 atoms): 96 s on 8 vCPUs (AMD EPYC 9755)."]}